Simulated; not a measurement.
{"formula": "Co2TaAl", "space_group": "P4/mmm", "property": "electric field gradients and quadrupole couplings", "method": {"name": "r²SCAN", "program": "dft", "known_error": "In our tests on 74 crystals, none a known magnet or with a U, 83 quadrupole couplings lay typically 10% from the measured ones, but small ones can be far off, and in four salts with nearly degenerate d orbitals Fe's Mössbauer splittings were mostly 1.6 to 3 times too large."}, "notes": ["The gradients are for atoms at rest. Vzz is the tensor's principal value of largest size. A coupling is the size of eQVzz/h, for the isotope's tabulated quadrupole moment Q (Stone, IAEA, INDC(NDS)-0833, 2021).", "Spin–orbit coupling is left out, which can move the gradients at and beside Ta. In our tests it moved some heavy elements' by next to nothing, and Bi's in Bi₂Se₃ by over half.", "The gradients are those of the magnetic state, whose order, uneven filling of the orbitals or slight distortion can give a site a gradient or an asymmetry that the structure's symmetry forbids. Where it makes a site's atoms differ, the largest is given. An NQR line leaves out the hyperfine field of that order, which would split it.", "The remaining notes are on the crystal's structure and ground state.", "r²SCAN puts the magnetic metals Cr, Fe and Co too low in energy beside many of their compounds, so one that has been made can seem unstable, most of all where that element is among its competing phases.", "r²SCAN can give a metal moments that are too large, or that the real one lacks, and can choose the wrong order."], "caution": "Some of these results are doubtful; see the notes after them.", "values": {"sites": {"Co": {"Vzz_1e21_V_per_m2": -2.47, "asymmetry": 0.0, "isotope": "59Co", "quadrupole_coupling_size_MHz": 25.1, "highest_NQR_line_MHz": 5.37}, "Ta": {"Vzz_1e21_V_per_m2": 9.44, "asymmetry": 0.0, "isotope": "181Ta", "quadrupole_coupling_size_MHz": 723, "highest_NQR_line_MHz": 155}, "Al": {"Vzz_1e21_V_per_m2": -1.65, "asymmetry": 0.0, "Vzz_axis": "along c", "isotope": "27Al", "quadrupole_coupling_size_MHz": 5.86, "highest_NQR_line_MHz": 1.76}}}, "structure": {"cell": {"a": 2.989, "c": 5.908}, "sites": [["Co", "2g", 0, 0, 0.254], ["Ta", "1c", 0.5, 0.5, 0], ["Al", "1d", 0.5, 0.5, 0.5]], "relaxed_in": "r²SCAN", "starting_structure": "a calculated one from the Open Quantum Materials Database"}, "ground_state": {"method": "r²SCAN", "program": "dft", "energy_above_hull_meV_per_atom": 133, "magnetic_order": "ferromagnetic"}, "notes_on_the_results": {"notes": ["By Löwdin's projections, Al's p orbital along the axis of Vzz holds 0.97 electrons, and the two across it 0.81 each on average. These counts move charge from anions to cations, so they compare only between sites with like neighbours, and to about 0.03 electron. In our tests an imbalance of under 0.2 electron followed the gradient poorly.", "At Co and Ta, a coarser mesh of k-points may change the gradient by up to a quarter, or by 0.04 × 10²¹ V/m² where it is small.", "The remaining notes are on the crystal's structure and ground state.", "The crystal lies 133 meV per atom above another structure of this formula, one from the Materials Project in space group Fm-3m."]}, "run_times": {"this_property": ["r²SCAN single point with electric field gradients, 2 runs (4 atoms, spin-polarised): 43 s (18,772 k-points) and 58 s (7,200 k-points) on 16 vCPUs (AMD EPYC).", "r²SCAN single point (4 atoms, 4,096 k-points, spin-polarised): 94 s on 4 vCPUs (Intel Xeon).", "Together these used 33 vCPU-minutes."]}}